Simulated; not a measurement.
{"formula": "Ba4Pd2Ag5", "space_group": "P2/m", "property": "electric field gradients and quadrupole couplings", "method": {"name": "r²SCAN", "program": "our DFT code", "known_error": "In our tests on 74 crystals, 83 quadrupole couplings of various elements lay typically 10% from the measured ones, and within 25% four times in five, though small ones can be far off."}, "notes": ["The gradients are for atoms at rest. Vzz is the tensor's principal value of largest size. A coupling is the size of eQVzz/h, for the isotope's tabulated quadrupole moment Q (Stone, IAEA, INDC(NDS)-0833, 2021). A site's number counts its element's sites in the structure's order.", "The gradient at Pd is what is left of large parts that cancel. In our repeats of gradients over 0.3 × 10²¹ V/m² that passed our other checks, our DFT code's and VASP's sizes differed by over a quarter at 3 of 36 sites of Pd and 12 of 55 of Pt."], "caution": "Some of these results are doubtful; see the notes after them.", "values": {"sites": {"Ba1": {"Vzz_1e21_V_per_m2": -5.15, "asymmetry": 0.57, "Vzz_axis": "along b", "isotope": "137Ba", "quadrupole_coupling_size_MHz": 29.4, "highest_NQR_line_MHz": 15.5}, "Ba2": {"Vzz_1e21_V_per_m2": -6.94, "asymmetry": 0.58, "Vzz_axis": "along b", "isotope": "137Ba", "quadrupole_coupling_size_MHz": 39.6, "highest_NQR_line_MHz": 20.9}, "Pd": {"Vzz_1e21_V_per_m2": 10.4, "asymmetry": 0.23, "isotope": "105Pd", "quadrupole_coupling_size_MHz": 166, "highest_NQR_line_MHz": 49.4}, "Ag1": {"Vzz_1e21_V_per_m2": -12.2, "asymmetry": 0.48}, "Ag2": {"Vzz_1e21_V_per_m2": 9.33, "asymmetry": 0.48}, "Ag3": {"Vzz_1e21_V_per_m2": 10.9, "asymmetry": 0.85}}}, "structure": {"cell": {"a": 7.79, "b": 4.506, "c": 9.295, "beta": 92.31}, "sites": [["Ba", "2m", 0.256, 0, 0.3816], ["Ba", "2m", 0.2805, 0, 0.851], ["Pd", "2n", 0.4373, 0.5, 0.6332], ["Ag", "1b", 0, 0.5, 0], ["Ag", "2n", 0.0828, 0.5, 0.6346], ["Ag", "2n", 0.361, 0.5, 0.1148]], "relaxed_in": "r²SCAN", "starting_structure": "a calculated one from the Alexandria database"}, "ground_state": {"method": "r²SCAN", "program": "our DFT code", "energy_above_hull_meV_per_atom": 75, "magnetic_order": "none"}, "notes_on_the_results": {"notes": ["At Pd, Ag1, Ag2 and Ag3, a coarser mesh of k-points may change the gradient by up to a quarter, or by 0.04 × 10²¹ V/m² where it is small.", "Where the asymmetry is near 1, Vzz's sign and axis say little."]}, "run_times": {"this_property": ["Our DFT code, r²SCAN single point with electric field gradients, 2 runs (11 atoms): 12 s (280 k-points) and 26 s (560 k-points) on 16 vCPUs (AMD EPYC)."]}}